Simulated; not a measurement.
{"step": "RuCl2(CO)2* → RuCl(CO)2* + Cl*", "face": "Ru(0001)", "about": "Part of a network of reactions for the thermal atomic layer deposition of Ru on itself. The slab was cut from the crystal at rev-vdW-DF2's lattice (a = 2.711, c = 4.276 Å), and is 6.4 Å thick, with its lowest 50% of atoms held. In rev-vdW-DF2's tests of this slab with Cl, CO and an adatom, a finer k-mesh than the energies' moved an energy of adsorption by up to 0.01 eV (0.5%), a wider cell (where the site was the same) by 0.01 eV (0.6%), and more held layers by 0.07 eV (3.3%), where the percentages are of those energies' mean size.", "method": "Plane-wave PAW DFT in our DFT code. rev-vdW-DF2 made the structures and vibrations, from starts that learned potentials proposed, and r²SCAN+rVV10, optB88-vdW and RPBE are single points on those structures. optB88-vdW is close kin to rev-vdW-DF2, so their agreement shows little, and RPBE has no dispersion, so it binds large fragments too weakly. A star marks what is adsorbed. Each fragment is alone in its cell on a clean face, where a film that grows is crowded and rough. Energies are electronic, with no zero-point energy unless they say so. The slab is Ru64, with its lowest 32 atoms held, in a cell of 1.02 nm² by 25 Å, with a dipole correction. Its k-mesh is 2×2 shifted for structures and 3×3 shifted for energies, which are extrapolated from a Gaussian smearing of 0.2 eV. Each energy had a search for lower electronic states. rev-vdW-DF2's also tested for a magnet, and the other methods have spin only where it found one. Wavenumbers are with the slab held still, so by the reduced mass the stretch of a bond to one of its atoms is too low, by up to about half where that atom is much the lighter. Reactants and products are each at their lowest found, and apart, from runs that aren't among those timed here. Atoms count as bonded within 1.22 times the sum of their covalent radii plus 0.1 Å, and hollows of different stacking aren't told apart.", "search": "The learned potential PET-MAD began 18 scans and 40 guesses with the bonds half made, and refined the lowest, which it also tried at 24 other places. Another learned potential climbed from 32 copies of the lowest tops. DFT tried 3 of the lowest paths, and a lower one may exist. Moves between sites and conformers are taken to be faster than the step. One calculator jumped between all these structures, which is the likely cause of any warning on its trajectory's energy.", "known_errors": ["Against 15 barriers of small molecules on Ru, Rh, Ir and NiAl, derived from measurements (three are those of functionals that match molecular beams, one of them RPBE), the mean absolute error was 0.41 eV (46% of the mean size) in rev-vdW-DF2, 0.50 (55%) in r²SCAN+rVV10, 0.35 (39%) in optB88-vdW and 0.16 (18%) in RPBE. On average rev-vdW-DF2 put the 7 from the gas 0.56 eV (77%) too low, the 5 splittings on the surface 0.29 eV (31%) too low and the 3 recombinations 0.28 eV (22%) too high. In rev-vdW-DF2, 29 differences between them of over 0.2 eV (0.87 on average) were 58% off, and 86% had the right sign. So rev-vdW-DF2 missed our pass mark (0.2 eV and 25%, with differences under 50% off and 85% right in sign). RPBE met it. Trends between faces are barely tested. No measured case had a halogen, a precursor or a large ligand, or was on Mo or a silicide.", "In all 26 whole reactions that were checked against tabulated enthalpies (of metal halides, carbonyls and RuO₄), all four methods put the way from the gaseous precursor to the film too far uphill, by a mean 1.6 to 1.9 eV a molecule (47% to 57% of the mean size). Their spread doesn't show this error, and how it's shared among the steps is unknown.", "A random 162 steps were searched again on PET-MAD alone, about three times as hard and from another seed. In rev-vdW-DF2 its top was over 0.1 eV lower (about 14% of a typical barrier) in 24, and that much higher in 11. Only 10 of the lower ones were converged saddles that lead to the products, and those were at most 0.5 eV lower.", "As a test of the program alone, VASP made r²SCAN+rVV10 single points on the same structures for 1099 steps of smaller fragments without spin. Its barriers differed from our DFT code's by a mean 0.004 eV (0.6% of their mean size), and by at most 0.03."], "outcome": "The top is a saddle that was converged on DFT's forces, with a negative curvature along its mode. DFT relaxations from its two sides gave the structures before and after it. Those could stop at 0.05 eV/Å, so either may be a shelf and no true minimum.", "top_above_the_reactants_eV": {"rev-vdW-DF2": 0.11, "r²SCAN+rVV10": 0.09, "optB88-vdW": 0.12, "RPBE": 0.08, "range": "0.04 eV, of values near zero (0.03 eV without RPBE)"}, "reaction_energy_eV": {"rev-vdW-DF2": -0.01, "r²SCAN+rVV10": -0.02, "optB88-vdW": 0.02, "RPBE": -0.1, "range": "0.12 eV, of values near zero (0.04 eV without RPBE)", "signs": "too near zero to tell"}, "rates": {"about": "By transition-state theory, at kT/h over the highest in free energy of the top and the two sides, with no tunnelling, diffusion or count of equivalent paths. Where two fragments meet, a constant is per site, and is to be multiplied by both coverages. The adsorbate's atoms vibrate harmonically on a rigid slab, with imaginary modes and those under 50 cm⁻¹ raised to that, which understates the entropy of what is loosely bound.", "°C": [200, 300, 400], "forward": {"rev-vdW-DF2_zero_point_change_to_the_top_eV": -0.01, "rev-vdW-DF2_prefactor_over_the_top_at_300_°C_per_s": "4.0e+12", "log10_rate_constant_per_s": {"rev-vdW-DF2": [11.5, 11.7, 11.9], "r²SCAN+rVV10": [11.7, 11.9, 12.0], "optB88-vdW": [11.4, 11.6, 11.8], "RPBE": [11.8, 12.0, 12.1], "range": [0.4, 0.4, 0.3], "range_without_RPBE": [0.3, 0.3, 0.2]}}, "backward": {"rev-vdW-DF2_zero_point_change_to_the_top_eV": -0.01, "rev-vdW-DF2_prefactor_over_the_top_at_300_°C_per_s": "3.6e+12", "log10_rate_constant_per_s": {"rev-vdW-DF2": [11.3, 11.5, 11.7], "r²SCAN+rVV10": [11.5, 11.7, 11.8], "optB88-vdW": [11.5, 11.7, 11.8], "RPBE": [10.7, 11.0, 11.3], "range": [0.8, 0.7, 0.5], "range_without_RPBE": [0.2, 0.2, 0.1]}}}, "in_rev-vdW-DF2": {"apart": {"RuCl2(CO)2*": "Ru to 3 Ru; C to 1 Ru (×2); Cl to 2 Ru (×2)", "RuCl(CO)2*": "Ru to 3 Ru; C to 1 Ru (×2); Cl to 1 Ru", "Cl*": "Cl to 3 Ru"}, "along_the_path": {"before": {"eV_against_the_top_on_the_structures_mesh": -0.06, "parting_Ru1–Cl6_Å": 2.65, "bonded": "Ru to 3 Ru; C to 1 Ru (×2); Cl to 2 Ru (×2)"}, "top": {"eV_against_the_top_on_the_structures_mesh": 0.0, "parting_Ru1–Cl6_Å": 3.26, "bonded": "Ru to 3 Ru; C to 1 Ru (×2); Cl to 2 Ru (×2)"}, "after": {"eV_against_the_top_on_the_structures_mesh": -0.07, "parting_Ru1–Cl6_Å": 3.88, "bonded": "Ru to 3 Ru; C to 1 Ru (×2); Cl to 3 Ru; Cl to 2 Ru"}}, "at_the_top": {"bonds_to_the_slab_Å": {"Ru1–Ru(s)": [2.42, 2.67, 2.71], "C2–Ru(s)": [2.0], "C4–Ru(s)": [2.04], "Cl6–Ru(s)": [2.46, 2.46], "Cl7–Ru(s)": [2.52, 2.61]}, "own_bonds_Å": {"Ru1–C2": 2.03, "C2–O3": 1.18, "Ru1–C4": 2.01, "C4–O5": 1.19, "Ru1–Cl7": 2.62}, "bader_charge_e": -1.18, "bader_charges_e": {"Ru1": 0.47, "C2": 0.73, "O3": -1.08, "C4": 0.71, "O5": -1.08, "Cl6": -0.46, "Cl7": -0.47}, "work_function_eV": {"clean": 5.3, "with_it": 5.55}, "d_band_centre_of_the_bonded_atoms_when_clean_eV": -1.46, "largest_move_of_a_slab_atom_Å": 0.14, "wavenumbers_cm-1": "68i 49 60 83 90 106 128 135 179 196 204 209 239 368 388 401 410 441 453 1766 1787", "structure_Å": "Ru1 0.00 0.00 2.05; C2 -1.94 -0.58 2.12; O3 -2.59 -0.79 3.09; C4 -0.36 1.98 2.17; O5 -0.46 2.71 3.10; Cl6 3.16 0.78 2.05; Cl7 0.84 -2.48 2.18; Ru(s) 0.95 -0.49 -0.12; Ru(s) -0.40 1.88 0.14; Ru(s) -1.78 -0.52 0.12; Ru(s) 3.66 -0.49 0.00; Ru(s) 2.34 1.86 0.00; Ru(s) 2.29 -2.83 0.03; Ru(s) -0.38 -2.86 0.02"}}, "run_times": ["a search for a fragment's poses with the learned potential PET-MAD (71 atoms): 503 s on 16 vCPUs (AMD EPYC).", "a search for a step's saddles with the learned potential PET-MAD (71 atoms): 725 s on 16 vCPUs (AMD EPYC).", "rev-vdW-DF2 search for a saddle and its ends in our DFT code, with the learned potential PET-MAD choosing the steps (71 atoms): 688 s on 16 vCPUs (AMD EPYC).", "rev-vdW-DF2 relaxation of a slab in our DFT code (64 atoms): 29 s on 16 vCPUs (AMD EPYC).", "rev-vdW-DF2 single point on a slab in our DFT code, with a search for lower electronic states, 3 runs (64 to 71 atoms): 18 to 384 s each on 16 vCPUs (AMD EPYC).", "r²SCAN+rVV10 single point on a slab in our DFT code, with a search for lower electronic states, 2 runs (64 to 71 atoms): 115 to 266 s each on 16 vCPUs (AMD EPYC).", "optB88-vdW single point on a slab in our DFT code, with a search for lower electronic states, 2 runs (64 to 71 atoms): 35 to 76 s each on 16 vCPUs (AMD EPYC).", "RPBE single point on a slab in our DFT code, with a search for lower electronic states, 2 runs (64 to 71 atoms): 31 to 51 s each on 16 vCPUs (AMD EPYC).", "searches for saddles and their ends with a learned potential, and not DFT (71 atoms): 21 s on one shared H100.", "rev-vdW-DF2 force constants of an adsorbate by finite differences in our DFT code, 2 runs (71 atoms): 383 to 507 s each on 16 vCPUs (AMD EPYC)."]}